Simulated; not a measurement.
{"material": "amorphous SiO₂/largely crystalline HfO₂ with an oxide layer of 75% Tc and 25% Ba", "family": "dipole layers between amorphous silica and largely crystalline hafnia", "design": {"dopant": "Tc", "codopant": "Ba", "share": 25}, "added_cations_1e14_per_cm2": {"Ba": 1.81, "Tc": 5.44}, "method": "Learned potentials made this structure. NEP89 quenched the two films, and PET-MAD relaxed them, and then, with every mass set to 25 u, melted the middle of the stack at 5000 K, held it at 3200 K for 4.5 ps, cooled it to 1400 K in 9 ps and then to 100 K, and relaxed it. r²SCAN at 500 eV (PAW, Γ point, dipole correction) then relaxed it for up to 12 steps, towards 0.12 eV/Å. Atoms tagged 0 stayed where the potentials put them, and those tagged 2 moved as one body. The undoped stacks' and crystalline oxides' values were calculated beforehand in the DFT code, with the same PAW files. A threshold shift is the vacuum step of a blank, which is the same stack with a layer of HfO₂, less this stack's. In trials with Tc alone, no chain of bonds joined the silica to the hafnia in 8 of 11 cells. The shift of such a cell is that of two separate faces with the oxide between them, and not of a bonded gate stack.", "check_against_measurements": "This method missed its check: for six elements, differences between mean shifts were 0.32 V off, where 0.25 was allowed and predicting no change gives 0.44. That supports a large change's direction, and not its size. The other quantities are unchecked. No measured shift was compared for Ba. No measured shift was compared for Tc.", "limits": "There is no silicon channel, gate metal or fixed charge, and the layer was put at the interface by hand. The potentials have no explicit long-range electrostatics. PET-MAD's energies favour large dipoles more than r²SCAN's do, so it probably exaggerates differences between layers. The slab's free faces can set its gap. The melt's height is fixed by an assumed volume for each oxide, which the added thickness mostly repeats.", "note": "This is one small glass. Its step scatters from glass to glass by 0.6 to 1.2 V, depending on the layer, so only the mean of many is a prediction. A state's shares are as the DFT code divides it among the atoms, and another division would give other shares.", "zero_of_the_shifts": "The blank only adds HfO₂ to HfO₂, which should shift nothing, yet its vacuum step lies 0.26 ± 0.05 V from that of the stack with no layer, for an unknown cause. So the zero of these shifts is unsure by about that much, and those from the blank were mostly more negative than the measured ones.", "r2SCAN": {"vacuum_step_hafnia_less_silica_eV": -1.504, "slab_gap_eV": 1.0, "highest_filled_state_shares": {"Si": 0.04, "O": 0.95, "Hf": 0.0, "Tc": 0.0, "Ba": 0.02}, "lowest_empty_state_shares": {"Si": 0.01, "O": 0.49, "Hf": 0.0, "Tc": 0.49, "Ba": 0.0}, "threshold_shift_V": -0.348, "largest_force_left_eV_per_angstrom": 0.192, "dopants": {"Ba": {"effective_coordination_number": 6.41, "oxygen_bond_angstrom": 2.707, "share_of_its_oxygens_on_Si": 0.14, "share_of_its_oxygens_on_Hf": 0.29}, "Tc": {"effective_coordination_number": 3.94, "oxygen_bond_angstrom": 1.723, "share_of_its_oxygens_on_Si": 0.08, "share_of_its_oxygens_on_Hf": 0.25}}, "Si_O_Si_bridges": 46, "oxygens_on_one_Si": 4, "O_O_bonds": 0}, "structure_from_the_learned_potentials": {"cell_angstrom": [10.5, 10.5, 32.0], "elements": "Si Si Si O O O O O Si O O O O O O O O O Si O Si O O O Si O O O O O Si O Si O O Si Si O Si Si Si O O O Si O O O Si O O Si O Si Si O O O O O O O O Si O O O Si Si O Si Si Hf O O Hf Hf O Hf O O O O O O Hf O Hf O Hf Hf O O Hf Hf O O O O Hf O O Hf O O O O Hf Hf Hf O Hf O O O O O Hf O O O O O Hf O Hf Hf O Hf O O O Hf O Hf O O O O O Hf O O O O Tc O O O O O O O O Tc O Ba O O Tc O O O O O O O O Ba Tc Tc O Tc O O", "tags": "1010001100100101101101001010101101011000111101100110110100011001010110001221222122211212222212121222111211211122111121211121212211112222212111211111111111111111111111111111111", "positions_angstrom": [[5.769, 7.734, 11.379], [5.356, 6.507, 6.014], [5.579, 1.488, 9.328], [4.18, 5.397, 5.853], [1.628, 4.806, 5.782], [1.114, 8.47, 7.948], [4.624, 1.995, 10.55], [6.858, 3.23, 14.1], [8.049, 5.33, 6.226], [6.78, 2.412, 8.679], [2.495, 2.853, 11.802], [6.089, 2.103, 6.162], [2.906, 4.525, 8.078], [2.852, 0.167, 11.703], [0.042, 10.028, 6.15], [6.962, 3.736, 11.422], [6.663, 6.393, 11.413], [6.75, 5.894, 5.421], [3.641, 5.438, 9.244], [6.401, 9.044, 12.055], [1.043, 8.726, 6.356], [5.576, 8.1, 9.829], [2.514, 9.02, 5.797], [9.442, 9.755, 8.482], [0.73, 2.044, 9.48], [4.476, 9.098, 7.7], [0.825, 9.28, 10.412], [7.927, 3.803, 6.734], [3.676, 8.11, 14.618], [8.487, 1.21, 6.931], [6.82, 5.058, 10.476], [2.231, 1.493, 9.629], [0.017, 8.71, 9.106], [0.839, 4.732, 12.411], [3.513, 2.834, 6.14], [3.116, 1.602, 10.966], [9.598, 0.938, 11.898], [0.571, 7.324, 5.696], [4.574, 1.642, 6.514], [4.758, 7.742, 8.534], [7.28, 2.68, 12.679], [10.149, 1.468, 10.493], [6.35, 0.202, 9.948], [6.506, 1.26, 12.339], [0.358, 5.767, 6.135], [0.786, 3.634, 9.894], [7.925, 5.963, 13.702], [5.62, 6.753, 7.597], [9.351, 6.058, 8.66], [2.752, 5.217, 10.577], [8.304, 5.19, 9.7], [4.083, 9.208, 6.12], [5.254, 5.083, 9.659], [1.7, 4.136, 11.157], [9.804, 0.37, 7.354], [9.781, 7.341, 9.53], [4.896, 7.964, 5.395], [0.142, 5.61, 7.756], [4.504, 1.344, 8.118], [8.515, 10.303, 11.526], [9.514, 7.276, 15.438], [0.369, 1.413, 8.058], [4.37, 0.25, 5.696], [3.227, 7.624, 13.189], [9.456, 5.36, 5.399], [1.887, 8.442, 12.694], [3.315, 7.041, 8.701], [1.476, 9.758, 11.827], [6.909, 10.46, 11.468], [8.207, 6.273, 7.546], [3.06, 4.377, 6.454], [7.349, 2.369, 7.143], [9.644, 8.35, 20.503], [9.881, 5.271, 26.549], [6.384, 8.078, 26.604], [0.974, 5.244, 22.497], [1.134, 9.229, 26.173], [9.883, 0.021, 26.55], [8.132, 3.979, 26.178], [8.567, 6.68, 20.701], [1.133, 7.76, 24.783], [1.131, 5.235, 24.591], [2.882, 5.272, 26.544], [7.891, 5.2, 16.35], [8.37, 2.287, 17.186], [2.883, 1.396, 25.074], [7.712, 10.3, 17.899], [8.135, 9.228, 26.177], [6.38, 2.829, 26.605], [6.382, 1.392, 25.08], [1.132, 3.98, 26.172], [8.13, 2.508, 24.791], [6.318, 1.258, 22.887], [2.884, 6.646, 25.074], [8.064, 10.4, 22.365], [4.641, 10.485, 24.592], [4.779, 8.589, 16.799], [2.884, 8.082, 26.6], [4.638, 5.236, 24.593], [4.633, 3.979, 26.175], [5.69, 6.453, 18.174], [9.577, 4.104, 22.18], [4.731, 10.034, 22.611], [8.133, 7.758, 24.788], [4.609, 6.49, 20.684], [0.909, 6.111, 20.54], [8.132, 5.232, 24.594], [6.169, 2.405, 21.093], [9.963, 2.368, 21.263], [4.409, 0.539, 18.83], [4.635, 7.76, 24.786], [9.88, 1.393, 25.077], [2.872, 5.946, 22.851], [1.076, 0.939, 21.125], [8.076, 1.751, 21.011], [1.205, 8.957, 20.707], [8.132, 10.483, 24.595], [8.15, 5.601, 22.272], [6.382, 5.27, 26.552], [9.791, 1.277, 22.941], [9.989, 0.269, 16.361], [2.736, 9.922, 18.132], [1.131, 10.485, 24.59], [1.284, 9.928, 22.551], [9.886, 8.081, 26.6], [4.786, 5.326, 22.396], [4.636, 9.229, 26.175], [1.13, 2.508, 24.783], [1.231, 10.364, 19.291], [2.148, 4.39, 18.612], [8.251, 9.654, 20.534], [3.045, 7.139, 18.496], [6.384, 6.643, 25.078], [4.633, 2.51, 24.785], [9.882, 6.644, 25.076], [6.383, 0.019, 26.553], [2.884, 0.022, 26.543], [5.675, 2.15, 19.161], [2.881, 2.832, 26.598], [4.327, 3.455, 21.722], [2.866, 2.15, 21.27], [2.864, 1.094, 22.974], [9.883, 2.831, 26.602], [1.569, 6.111, 15.468], [6.678, 4.302, 21.584], [4.538, 9.872, 15.692], [9.847, 9.171, 22.453], [3.041, 8.993, 22.652], [2.988, 10.461, 15.224], [4.308, 7.538, 12.011], [6.456, 9.177, 22.545], [2.772, 1.61, 19.329], [5.011, 9.013, 19.415], [4.983, 0.768, 16.846], [0.696, 5.1, 19.088], [0.357, 0.164, 12.62], [6.0, 3.256, 16.349], [10.277, 9.149, 18.622], [1.421, 3.505, 21.543], [8.865, 5.747, 15.059], [10.051, 3.857, 19.441], [8.886, 2.182, 12.659], [10.212, 4.612, 14.691], [5.733, 10.009, 14.526], [4.589, 0.74, 20.965], [9.966, 6.476, 22.996], [0.124, 6.068, 17.826], [2.832, 6.003, 13.301], [1.275, 8.586, 16.232], [9.041, 0.8, 17.675], [1.59, 4.981, 14.175], [2.426, 3.638, 14.682], [4.604, 7.316, 19.122], [6.368, 6.408, 22.996], [10.099, 1.279, 19.078]]}, "structure_after_r2SCAN": {"cell_angstrom": [10.5, 10.5, 32.0], "elements": "Si Si Si O O O O O Si O O O O O O O O O Si O Si O O O Si O O O O O Si O Si O O Si Si O Si Si Si O O O Si O O O Si O O Si O Si Si O O O O O O O O Si O O O Si Si O Si Si Hf O O Hf Hf O Hf O O O O O O Hf O Hf O Hf Hf O O Hf Hf O O O O Hf O O Hf O O O O Hf Hf Hf O Hf O O O O O Hf O O O O O Hf O Hf Hf O Hf O O O Hf O Hf O O O O O Hf O O O O Tc O O O O O O O O Tc O Ba O O Tc O O O O O O O O Ba Tc Tc O Tc O O", "tags": "1010001100100101101101001010101101011000111101100110110100011001010110001221222122211212222212121222111211211122111121211121212211112222212111211111111111111111111111111111111", "positions_angstrom": [[5.737, 7.724, 11.467], [5.356, 6.507, 6.014], [5.562, 1.512, 9.337], [4.18, 5.397, 5.853], [1.628, 4.806, 5.782], [1.114, 8.47, 7.948], [4.602, 2.047, 10.553], [6.885, 3.372, 14.05], [8.049, 5.33, 6.226], [6.78, 2.412, 8.679], [2.42, 2.909, 11.765], [6.089, 2.103, 6.162], [2.906, 4.525, 8.078], [2.832, 0.218, 11.722], [0.042, 10.028, 6.15], [6.967, 3.743, 11.384], [6.681, 6.411, 11.403], [6.75, 5.894, 5.421], [3.659, 5.448, 9.223], [6.384, 9.068, 12.071], [1.043, 8.726, 6.356], [5.418, 8.08, 9.927], [2.514, 9.02, 5.797], [9.442, 9.755, 8.482], [0.739, 2.047, 9.46], [4.476, 9.098, 7.7], [0.819, 9.322, 10.388], [7.927, 3.803, 6.734], [3.338, 8.088, 14.776], [8.487, 1.21, 6.931], [6.825, 5.075, 10.461], [2.237, 1.494, 9.622], [0.017, 8.71, 9.106], [0.67, 4.881, 12.11], [3.513, 2.834, 6.14], [3.096, 1.644, 10.97], [9.594, 0.964, 11.893], [0.571, 7.324, 5.696], [4.574, 1.642, 6.514], [4.758, 7.742, 8.534], [7.295, 2.73, 12.666], [10.169, 1.525, 10.511], [6.298, 0.22, 9.98], [6.509, 1.299, 12.371], [0.358, 5.767, 6.135], [0.804, 3.654, 9.758], [6.988, 6.591, 14.07], [5.62, 6.753, 7.597], [9.351, 6.058, 8.66], [2.779, 5.239, 10.565], [8.311, 5.193, 9.694], [4.083, 9.208, 6.12], [5.27, 5.087, 9.642], [1.673, 4.171, 11.032], [9.804, 0.37, 7.354], [9.786, 7.34, 9.53], [4.896, 7.964, 5.395], [0.142, 5.61, 7.756], [4.504, 1.344, 8.118], [8.495, 10.349, 11.5], [9.119, 7.695, 15.356], [0.369, 1.413, 8.058], [4.37, 0.25, 5.696], [3.132, 7.622, 13.29], [9.456, 5.36, 5.399], [1.896, 8.433, 12.591], [3.315, 7.041, 8.701], [1.47, 9.786, 11.805], [6.886, 10.491, 11.491], [8.207, 6.273, 7.546], [3.06, 4.377, 6.454], [7.349, 2.369, 7.143], [9.537, 8.76, 20.578], [9.769, 5.732, 26.603], [6.273, 8.538, 26.658], [0.871, 5.703, 22.559], [1.023, 9.69, 26.227], [9.771, 0.481, 26.604], [8.02, 4.439, 26.232], [8.448, 7.084, 20.758], [1.021, 8.22, 24.837], [1.02, 5.695, 24.645], [2.77, 5.732, 26.598], [7.936, 5.397, 16.346], [8.45, 2.444, 16.749], [2.771, 1.856, 25.128], [7.695, 10.598, 17.814], [8.023, 9.688, 26.232], [6.268, 3.289, 26.659], [6.27, 1.852, 25.134], [1.02, 4.44, 26.226], [8.019, 2.968, 24.845], [6.186, 1.723, 22.92], [2.772, 7.106, 25.128], [7.944, 10.824, 22.401], [4.529, 10.945, 24.646], [4.714, 8.83, 16.808], [2.772, 8.542, 26.654], [4.526, 5.696, 24.647], [4.521, 4.439, 26.229], [5.812, 6.879, 18.33], [9.488, 4.544, 22.349], [4.597, 10.512, 22.668], [8.022, 8.219, 24.842], [4.565, 6.934, 20.757], [0.717, 6.531, 20.562], [8.02, 5.692, 24.648], [6.07, 2.832, 21.113], [9.851, 2.85, 21.395], [4.314, 0.944, 18.886], [4.524, 8.22, 24.84], [9.769, 1.853, 25.131], [2.774, 6.381, 22.885], [0.922, 1.417, 21.096], [7.997, 2.18, 21.072], [1.093, 9.409, 20.798], [8.02, 10.943, 24.649], [8.032, 6.039, 22.35], [6.27, 5.73, 26.606], [9.731, 1.704, 23.017], [9.995, 0.254, 16.207], [2.685, 10.25, 18.234], [1.019, 10.945, 24.644], [1.134, 10.44, 22.592], [9.774, 8.541, 26.655], [4.686, 5.734, 22.464], [4.525, 9.69, 26.229], [1.019, 2.968, 24.837], [1.135, 10.747, 19.311], [1.832, 4.771, 18.616], [8.147, 10.064, 20.579], [3.111, 7.418, 18.492], [6.272, 7.103, 25.132], [4.522, 2.97, 24.839], [9.77, 7.104, 25.13], [6.272, 0.48, 26.607], [2.772, 0.482, 26.597], [5.626, 2.522, 19.159], [2.769, 3.292, 26.652], [4.218, 3.9, 21.691], [2.737, 2.608, 21.263], [2.725, 1.596, 22.998], [9.771, 3.291, 26.656], [0.916, 6.235, 15.281], [6.586, 4.715, 21.662], [4.335, 10.139, 15.784], [9.712, 9.629, 22.52], [2.9, 9.5, 22.73], [2.718, 10.528, 15.375], [4.379, 7.458, 12.294], [6.32, 9.643, 22.599], [2.688, 2.026, 19.331], [4.979, 9.414, 19.441], [4.83, 1.065, 16.836], [0.41, 5.477, 19.162], [0.338, 0.165, 12.607], [6.067, 3.454, 16.331], [10.221, 9.455, 18.685], [1.306, 3.988, 21.536], [8.38, 6.232, 14.924], [9.769, 4.234, 19.559], [8.888, 2.205, 12.662], [9.559, 5.278, 13.924], [5.341, 10.203, 14.451], [4.468, 1.183, 20.991], [9.867, 6.942, 23.034], [-0.201, 6.452, 17.928], [2.605, 5.998, 13.39], [1.172, 8.591, 16.46], [9.058, 1.001, 17.423], [1.074, 5.195, 13.93], [1.51, 3.722, 14.547], [4.627, 7.706, 19.18], [6.256, 6.843, 23.046], [10.082, 1.612, 18.772]]}, "run_times": ["melt and quench of 2 cells with the learned potential PET-MAD, 64 runs (175 atoms): 2,248 to 10,662 s each on 4 vCPUs (AMD EPYC, Intel Xeon).", "r²SCAN relaxation, 127 runs (175 atoms): 218 to 2,602 s each on 16 vCPUs (AMD EPYC, Intel Xeon).", "HSE06 single point, 2 runs (175 atoms): 895 to 1,028 s each on 16 vCPUs (AMD EPYC)."]}